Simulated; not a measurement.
{"fragment": "CCHCCHO", "formula": "C4H2O", "face": "Ru(10-11)", "about": "Part of a network of reactions for the thermal atomic layer deposition of Ru on itself. The slab was cut from the crystal at rev-vdW-DF2's lattice (a = 2.711, c = 4.276 Å), and is 6.5 Å thick, with its lowest 50% of atoms held. In rev-vdW-DF2 its surface energy is 10% above that of the lowest face that was tried, (0001). In rev-vdW-DF2's tests of this slab with Cl, CO and an adatom, a finer k-mesh than the energies' moved an energy of adsorption by up to 0.02 eV (1.0%), a wider cell (where the site was the same) by 0.008 eV (0.4%), and more held layers by 0.09 eV (4.8%), where the percentages are of those energies' mean size.", "method": "Plane-wave PAW DFT. rev-vdW-DF2 made the structures and vibrations, from starts that learned potentials proposed, and r²SCAN+rVV10, optB88-vdW and RPBE are single points on those structures. optB88-vdW is close kin to rev-vdW-DF2, so their agreement shows little, and RPBE has no dispersion, so it binds large fragments too weakly. A star marks what is adsorbed. Each fragment is alone in its cell on a clean face, where a film that grows is crowded and rough. Energies are electronic, with no zero-point energy unless they say so. The slab is Ru56, with its lowest 28 atoms held, in a cell of 0.93 nm² by 22.5 Å, with a dipole correction. Its k-mesh is 2×2 shifted for structures and 3×3 for energies, which are extrapolated from a Gaussian smearing of 0.2 eV. Each energy had a search for lower electronic states. rev-vdW-DF2's also tested for a magnet, and the other methods have spin only where it found one. Free molecules and solids were relaxed in rev-vdW-DF2 too, in cells and meshes of their own, and each method has one cutoff for them and the slab. Atoms count as bonded within 1.22 times the sum of their covalent radii plus 0.1 Å, and hollows of different stacking aren't told apart. Wavenumbers are with the slab held still, so by the reduced mass the stretch of a bond to one of its atoms is too low, by up to about half where that atom is much the lighter.", "search": "The learned potential PET-MAD relaxed 112 starts, which were made by docking it at random sites. It then tried 96 changes to the lowest. Another learned potential relaxed 144 more starts. DFT relaxed 4 of the proposed structures.", "known_errors": ["Against 9 binding energies of H, O and small molecules on Ru, Rh and Ir, derived from measurements, the mean absolute error was 0.33 eV (29% of the mean size) in rev-vdW-DF2, 0.49 (43%) in r²SCAN+rVV10, 0.33 (29%) in optB88-vdW and 0.29 (25%) in RPBE. In rev-vdW-DF2, all of them were too strong. RPBE's error is mostly that of NH₃ and two alkanes, which it binds too weakly or not at all. In rev-vdW-DF2, 7 differences between them of over 0.2 eV (0.61 on average) were 25% off, and 100% had the right sign. So rev-vdW-DF2 missed our pass mark (0.2 eV and 25%, with differences under 50% off and 85% right in sign). Trends between faces are barely tested. No measured case had a halogen, a precursor or a large ligand, or was on Mo or a compound.", "A random 75 early fragments were searched again, about three times as hard and from another seed. In rev-vdW-DF2 that found a state over 0.1 eV lower (3% of a mean formation energy) in 6 of them, by at most 0.8 eV. The larger ones among them had had about 50 to 65 starts on PET-MAD, where later ones have 112."], "first_starts_that_became_something_else_on_PET-MAD": {"[O][CH]1[C]2[CH][C]21*": 2, "CCCCHO* + H*": 1, "cyclo[CCH(O)CCH]*": 1, "CCHCCO* + H*": 1}, "formation_energy_eV": {"reaction": "4 CH4(g) + H2O(g) → CCHCCHO* + 8 H2(g)", "rev-vdW-DF2": 3.56, "r²SCAN+rVV10": 4.05, "optB88-vdW": 3.66, "RPBE": 5.26, "range": "1.70 eV, 41% of their mean size (0.49 eV without RPBE)", "signs": "agree"}, "in_rev-vdW-DF2": {"bonded": "C to 4 Ru; C to 1 Ru; C to 2 Ru; O to 1 Ru", "bonds_to_the_slab_Å": {"C1–Ru(s)": [2.07, 2.12, 2.15, 2.29], "C2–Ru(s)": [2.25], "C4–Ru(s)": [2.1, 2.17], "O7–Ru(s)": [2.08]}, "own_bonds_Å": {"C1–C2": 1.45, "C2–H3": 1.1, "C2–C4": 1.47, "C4–C5": 1.41, "C5–H6": 1.1, "C5–O7": 1.28}, "bader_charge_e": -1.12, "bader_charges_e": {"C1": -0.56, "C2": -0.07, "H3": 0.06, "C4": -0.31, "C5": 0.76, "H6": 0.06, "O7": -1.06}, "work_function_eV": {"clean": 5.2, "with_it": 4.77}, "d_band_centre_of_the_bonded_atoms_when_clean_eV": -1.38, "largest_move_of_a_slab_atom_Å": 0.12, "wavenumbers_cm-1": "76 189 232 256 315 329 386 405 484 535 612 746 890 1020 1091 1191 1267 1310 1413 2945 3001", "poses_and_their_eV_above_it_on_the_structures_mesh": [["C to 4 Ru; C to 1 Ru; C to 2 Ru; O to 1 Ru", 0.0], ["C to 4 Ru; C to 1 Ru (×2); C to 2 Ru; O to 2 Ru", 0.14], ["C to 4 Ru; C to 1 Ru; C to 2 Ru; O to 1 Ru", 0.16], ["C to 4 Ru; C to 1 Ru (×2); C to 2 Ru; O to 1 Ru", 0.21]], "structure_Å": "C1 0.00 0.00 0.87; C2 1.11 -0.28 1.76; H3 1.08 -0.99 2.60; C4 2.13 0.75 1.55; C5 2.79 1.58 2.48; H6 2.73 1.37 3.57; O7 3.47 2.61 2.14; Ru(s) 1.35 1.45 -0.28; Ru(s) 1.31 -1.28 -0.25; Ru(s) -1.32 1.44 0.05; Ru(s) -1.37 -1.31 0.03; Ru(s) 3.56 0.07 0.07; Ru(s) 3.58 2.86 0.08"}, "run_times": ["a search for a fragment's poses with the learned potential PET-MAD (63 atoms): 462 s on 16 vCPUs (Intel Xeon).", "relaxations with a learned potential, and not DFT (63 atoms): 21 s on one shared H100.", "rev-vdW-DF2 relaxation of a slab, 5 runs (56 to 63 atoms): 27 to 85 s each on 16 vCPUs (AMD EPYC, Intel Xeon).", "rev-vdW-DF2 single point on a slab, with a search for lower electronic states, 3 runs (56 to 63 atoms): 19 to 432 s each on 16 vCPUs (AMD EPYC, Intel Xeon).", "r²SCAN+rVV10 single point on a slab, with a search for lower electronic states, 2 runs (56 to 63 atoms): 134 to 389 s each on 16 vCPUs (AMD EPYC, Intel Xeon).", "optB88-vdW single point on a slab, with a search for lower electronic states, 2 runs (56 to 63 atoms): 42 to 45 s each on 16 vCPUs (AMD EPYC).", "RPBE single point on a slab, with a search for lower electronic states, 2 runs (56 to 63 atoms): 65 s each on 16 vCPUs (Intel Xeon).", "rev-vdW-DF2 force constants of an adsorbate by finite differences in the DFT code, 2 runs (63 atoms): 429 to 542 s each on 16 vCPUs (AMD EPYC, Intel Xeon)."]}